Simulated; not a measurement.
{"series": "Grain boundaries in Rh (fcc): the misorientation of the (310) twin, on other planes through [001]", "what_changes": "the plane's inclination to (310)", "about": "These values are gathered from the members' own records, and the series may have further members that aren't given here. A pair of members is compared in the methods that have both. The methods disagree on it if two put it in opposite orders, each by more than any stated margin, and it's otherwise too close to tell if one is within that margin. Signs are counted likewise. A percentage is null where the mean size is within the margin. Agreement between methods doesn't show that they're right.", "quantities": [{"quantity": "the boundary's energy, in J/m²", "methods_and_checks": ["DFT at 0 K in the DFT code, on the lowest form that a search with potentials found, but for any that was set aside. r²SCAN relaxed it, and PBEsol and RPBE are single points, scaled to their own bulk volumes. The parted faces keep the boundary's repeat, with no larger reconstruction, and may keep part of the boundary. This sort missed its lab check, of clean boundaries in metals. The median of three of our higher-energy boundaries stood for a polycrystal. The energies were measured hot, and ours are at 0 K. Works of separation are unchecked."], "members": [{"member": "0.0°, Σ5 (310)[001] symmetric tilt boundary", "r²SCAN": 1.458, "PBEsol": 1.631, "RPBE": 1.317}, {"member": "11.3°, Σ5 (740)/(810)[001] asymmetric tilt boundary", "r²SCAN": 1.558, "PBEsol": 1.732, "RPBE": 1.402}, {"member": "18.4°, Σ5 (430)/(100)[001] asymmetric tilt boundary", "r²SCAN": 1.601, "PBEsol": 1.778, "RPBE": 1.441}, {"member": "26.6°, Σ5 (110)/(7-10)[001] asymmetric tilt boundary", "r²SCAN": 1.605, "PBEsol": 1.781, "RPBE": 1.444}, {"member": "31.0°, Σ5 (670)/(9-20)[001] asymmetric tilt boundary", "r²SCAN": 1.593, "PBEsol": 1.774, "RPBE": 1.438}, {"member": "45.0°, Σ5 (210)[001] symmetric tilt boundary", "r²SCAN": 1.457, "PBEsol": 1.627, "RPBE": 1.318}], "agreement": {"margin": 0.02, "all methods": {"on_each_member's_sign": {"agree": 6, "disagree": 0}, "on_each_pair's_order": {"agree": 11, "disagree": 0, "too_close_to_tell": 4}}, "PBEsol against r²SCAN": {"on_each_member's_sign": {"agree": 6, "disagree": 0}, "on_each_pair's_order": {"agree": 11, "disagree": 0, "too_close_to_tell": 4}, "mean_difference": 0.175, "mean_absolute_difference_as_percent_of_the_mean_size": 11.3, "mean_absolute_difference_in_changes_between_members_as_percent_of_their_mean_size": 5.7}, "RPBE against r²SCAN": {"on_each_member's_sign": {"agree": 6, "disagree": 0}, "on_each_pair's_order": {"agree": 11, "disagree": 0, "too_close_to_tell": 4}, "mean_difference": -0.152, "mean_absolute_difference_as_percent_of_the_mean_size": 9.8, "mean_absolute_difference_in_changes_between_members_as_percent_of_their_mean_size": 14.0}}}, {"quantity": "the work of separation, in J/m²", "methods_and_checks": ["DFT at 0 K in the DFT code, on the lowest form that a search with potentials found, but for any that was set aside. r²SCAN relaxed it, and PBEsol and RPBE are single points, scaled to their own bulk volumes. The parted faces keep the boundary's repeat, with no larger reconstruction, and may keep part of the boundary. This sort missed its lab check, of clean boundaries in metals. The median of three of our higher-energy boundaries stood for a polycrystal. The energies were measured hot, and ours are at 0 K. Works of separation are unchecked."], "members": [{"member": "0.0°, Σ5 (310)[001] symmetric tilt boundary", "r²SCAN": 4.14, "PBEsol": 4.44, "RPBE": 3.25}, {"member": "11.3°, Σ5 (740)/(810)[001] asymmetric tilt boundary", "r²SCAN": 3.95, "PBEsol": 4.24, "RPBE": 3.09}, {"member": "18.4°, Σ5 (430)/(100)[001] asymmetric tilt boundary", "r²SCAN": 3.78, "PBEsol": 4.06, "RPBE": 2.95}, {"member": "26.6°, Σ5 (110)/(7-10)[001] asymmetric tilt boundary", "r²SCAN": 3.96, "PBEsol": 4.26, "RPBE": 3.09}, {"member": "31.0°, Σ5 (670)/(9-20)[001] asymmetric tilt boundary", "r²SCAN": 3.88, "PBEsol": 4.19, "RPBE": 3.04}, {"member": "45.0°, Σ5 (210)[001] symmetric tilt boundary", "r²SCAN": 4.15, "PBEsol": 4.48, "RPBE": 3.26}], "agreement": {"margin": 0.04, "all methods": {"on_each_member's_sign": {"agree": 6, "disagree": 0}, "on_each_pair's_order": {"agree": 13, "disagree": 0, "too_close_to_tell": 2}}, "PBEsol against r²SCAN": {"on_each_member's_sign": {"agree": 6, "disagree": 0}, "on_each_pair's_order": {"agree": 13, "disagree": 0, "too_close_to_tell": 2}, "mean_difference": 0.302, "mean_absolute_difference_as_percent_of_the_mean_size": 7.6, "mean_absolute_difference_in_changes_between_members_as_percent_of_their_mean_size": 11.7}, "RPBE against r²SCAN": {"on_each_member's_sign": {"agree": 6, "disagree": 0}, "on_each_pair's_order": {"agree": 13, "disagree": 0, "too_close_to_tell": 2}, "mean_difference": -0.863, "mean_absolute_difference_as_percent_of_the_mean_size": 21.7, "mean_absolute_difference_in_changes_between_members_as_percent_of_their_mean_size": 17.4}}}, {"quantity": "the excess volume, in Å³/Å²", "methods_and_checks": ["DFT at 0 K in the DFT code, on the lowest form that a search with potentials found, but for any that was set aside. r²SCAN relaxed it, and PBEsol and RPBE are single points, scaled to their own bulk volumes. The parted faces keep the boundary's repeat, with no larger reconstruction, and may keep part of the boundary. This sort missed its lab check, of clean boundaries in metals. The median of three of our higher-energy boundaries stood for a polycrystal. The energies were measured hot, and ours are at 0 K. Works of separation are unchecked."], "members": [{"member": "0.0°, Σ5 (310)[001] symmetric tilt boundary", "r²SCAN": 0.35}, {"member": "11.3°, Σ5 (740)/(810)[001] asymmetric tilt boundary", "r²SCAN": 0.35}, {"member": "18.4°, Σ5 (430)/(100)[001] asymmetric tilt boundary", "r²SCAN": 0.37}, {"member": "26.6°, Σ5 (110)/(7-10)[001] asymmetric tilt boundary", "r²SCAN": 0.37}, {"member": "31.0°, Σ5 (670)/(9-20)[001] asymmetric tilt boundary", "r²SCAN": 0.38}, {"member": "45.0°, Σ5 (210)[001] symmetric tilt boundary", "r²SCAN": 0.38}]}]}